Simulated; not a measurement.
{"formula": "V2O3F", "space_group": "C2", "property": "magnetic ground state among collinear orders", "method": {"name": "r²SCAN+U (U = 1 eV on V)", "program": "dft", "known_error": "On oxides and halides with a U in our tests, it told rightly whether a magnet has a net moment or is an antiferromagnet in 158 of 184, missed measured ordered moments by 0.3 μB on average, and gave an order to 10 of 11 that really have none. Its competing phases and elements may have used any of our builds. Put on one zero, their energies agreed within 0.13 meV per atom in nine of ten, but about one magnetic run in fifty ended in another state."}, "notes": ["The moments are spins alone, and a site's is that within a sphere whose radius is about 0.4 of its atom's shortest bond.", "A label such as V1 counts that element's sites, in the structure's order.", "In our tests on oxides, the gap in r²SCAN with a U missed measured ones by 0.5 eV on average, and was about as often too wide as too narrow."], "caution": "Some of these results are doubtful; see the notes after them.", "structure": {"cell": {"a": 8.655, "b": 6.742, "c": 6.953, "beta": 111.36}, "sites": [["V", "2a", 0, 0, 0], ["V", "2b", 0, 0.9524, 0.5], ["V", "4c", 0.1664, 0.4084, 0.6672], ["V", "4c", 0.1668, 0.4555, 0.1667], ["O", "2a", 0, 0.2595, 0], ["O", "4c", 0.0648, 0.4544, 0.371], ["O", "4c", 0.1017, 0.949, 0.295], ["O", "4c", 0.1642, 0.1484, 0.6661], ["O", "4c", 0.2309, 0.9543, 0.0376], ["F", "2a", 0, 0.6561, 0], ["F", "4c", 0.1685, 0.7511, 0.6662]], "relaxed_in": "r²SCAN+U (U = 1 eV on V)", "starting_structure": "a calculated one from the Materials Project"}, "values": {"magnetic_order": "ferromagnetic", "kind_of_order_is_decided_in_this_method": true, "net_moment_μB_per_formula_unit": 3.0, "magnetisation_T": 0.56, "site_moments_μB": {"V1": 0.91, "V2": 1.46, "V3": 0.91, "V4": 1.47, "O1": -0.07, "O2": -0.06, "O3": -0.05, "O4": -0.08, "O5": -0.06}, "list_of_orders": [{"order": "parallel spins", "energy_meV_per_magnetic_atom": 0}, {"order": "spins opposed in all of the V2–V4 pairs at 2.97 Å, none of the V4–V4 pairs at 2.97 Å, none of the V3–V4 pairs at 3.40 Å, none of the V1–V4 pairs at 3.41 Å, all of the V2–V3 pairs at 3.41 Å and none of the V3–V4 pairs at 3.49 Å", "energy_meV_per_magnetic_atom": 11.6}, {"order": "spins opposed in all of the V2–V4 pairs at 2.97 Å, none of the V4–V4 pairs at 2.97 Å, all of the V3–V4 pairs at 3.40 Å, all of the V1–V4 pairs at 3.41 Å, none of the V2–V3 pairs at 3.41 Å and none of the V3–V4 pairs at 3.49 Å", "energy_meV_per_magnetic_atom": 14.8}]}, "ground_state": {"method": "r²SCAN+U", "program": "dft", "energy_above_hull_meV_per_atom": 2}, "notes_on_the_results": {"notes": ["By their coarse meshes of k-points, the list's energies can be several meV off.", "This is the lowest state found from 22 collinear starts. The list's distances and energies, per V, are from rougher runs with fewer k-points, on the structure relaxed from parallel spins. With the two compared states relaxed and with the full k-points, the best other state lies 6.6 meV per V higher. The list leaves out further states, from +16.7 up.", "The electrons with a U may settle in several states, and this is the lowest that a search found in this cell."]}}